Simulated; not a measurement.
{"series": "In on the Al site of amorphous Al₂O₃ in a stack of amorphous Al₂O₃ on amorphous InGa₃Zn₂O₈, by its depth at interface 1, amorphous InGa₃Zn₂O₈ under amorphous Al₂O₃", "what_changes": "its depth, and with it the local bonds and strain, and the potential of any built-in field, which in a glass is an accident of this small cell", "about": "These values are gathered from the members' own records, and the series may have further members that aren't given here. A pair of members is compared in the methods that have both. The methods disagree on it if two put it in opposite orders, each by more than any stated margin, and it's otherwise too close to tell if one is within that margin. Signs are counted likewise. A percentage is null where the mean size is within the margin. Agreement between methods doesn't show that they're right.", "quantities": [{"quantity": "the formation energy of charge 0, in eV, with atoms exchanged with their elements", "methods_and_checks": ["Plane-wave PAW DFT, with waves that fade out about a cutoff of 510 eV and end at 561, the one k-point (¼, ¼, ¼) and 0.01 eV of Gaussian smearing. The meta-GGA r²SCAN and the screened hybrid HSE06 each relaxed all the atoms, at a fixed lattice. Each cell is a periodic stack of 200 to 350 atoms or so, and a charge's images are corrected for in a model of layered dielectrics. Each charge has the lowest form that a search found near that site with the charge kept at the defect. Where a level lies outside the stack's gap, one of its charges is only metastable, and may lie several eV over a form that gives its carrier to the bands. A layer's band edges are calculated apart, in the same functional on a k-mesh, and lined up by the potential at its inner atoms. They are the bulk material's, and lack a thin layer's confinement, though a monolayer's are those of the lone sheet. A crystal's have r²SCAN's shift from spin–orbit coupling, which nothing else has, and a glass's lie in the tails of its bands. Against 10 measured levels of dangling bonds at Si and SiC under SiO₂, HSE06 was 0.58 eV off on average (28% of the gap). That failed our check, as it did no better between like cases than predicting no change. On Si its +1/0 levels were on average 0.31 eV too low (28%), and its 0/−1 levels 0.13 eV too high (12%). On SiC those of a C adatom over a second-layer C, which may not be the measured centre, were 2.01 eV too high (62%). Against 46 measured levels of main-group defects in bulk crystals, placed in the middle of such stacks' channels, HSE06 gave a value for 43, and was 0.13 eV off on average (7% of the gap). That missed our marks, but beat predicting no change between like cases. Against 24 measured levels of transition metals placed likewise, HSE06 was 0.18 eV off on average (13% of the gap). That passed our check. Against 9 measured levels in insulators, which are less surely assigned, HSE06 gave a value for 7, and was 0.54 eV off on average (8% of the insulator's calculated gap), mostly too low. That missed our marks, but beat predicting no change between like cases. Against 36 measured valence offsets at insulators, HSE06 was 0.73 eV off on average (36% of their size), mostly too low. That missed our marks, but beat predicting no change between like cases. HSE06's isotropic hyperfine couplings were a median of 22% from 9 measured ones. That missed our marks, but beat predicting no change between like cases."], "members": [{"member": "0.1 Å into the amorphous InGa₃Zn₂O₈ from interface 1, amorphous InGa₃Zn₂O₈ under amorphous Al₂O₃ (at Al149, which was bonded to five O)", "HSE06": 4.88, "HISS": 4.99, "r²SCAN": 4.69}, {"member": "0.9 Å into the amorphous Al₂O₃ from interface 1, amorphous InGa₃Zn₂O₈ under amorphous Al₂O₃ (at Al180, which was bonded to six O)", "HSE06": 3.91, "HISS": 3.95, "r²SCAN": 3.78}, {"member": "1.4 Å into the amorphous Al₂O₃ from interface 1, amorphous InGa₃Zn₂O₈ under amorphous Al₂O₃ (at Al182, which was bonded to four O)", "HSE06": 3.8, "HISS": 3.87, "r²SCAN": 3.61}, {"member": "5.2 Å into the amorphous Al₂O₃ from interface 1, amorphous InGa₃Zn₂O₈ under amorphous Al₂O₃ (at Al156, which was bonded to six O)", "note": "r²SCAN has charge +1 lowest in part or all of the gap, and no HSE06 run of it stayed at the defect. So the other functionals' lowest held charges may not be the stable ones.", "HSE06": 4.91, "HISS": 4.88, "r²SCAN": 4.74}], "agreement": {"margin": 0.05, "all methods": {"on_each_member's_sign": {"agree": 4, "disagree": 0}, "on_each_pair's_order": {"agree": 5, "disagree": 0, "too_close_to_tell": 1}}, "HISS against HSE06": {"on_each_member's_sign": {"agree": 4, "disagree": 0}, "on_each_pair's_order": {"agree": 5, "disagree": 0, "too_close_to_tell": 1}, "mean_difference": 0.0475, "mean_absolute_difference_as_percent_of_the_mean_size": 1.4, "mean_absolute_difference_in_changes_between_members_as_percent_of_their_mean_size": 10.5}, "r²SCAN against HSE06": {"on_each_member's_sign": {"agree": 4, "disagree": 0}, "on_each_pair's_order": {"agree": 5, "disagree": 0, "too_close_to_tell": 1}, "mean_difference": -0.17, "mean_absolute_difference_as_percent_of_the_mean_size": 3.9, "mean_absolute_difference_in_changes_between_members_as_percent_of_their_mean_size": 4.7}}}]}